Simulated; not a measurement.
{"formula": "C3HClS3", "space_group": "P2_1/c", "property": "relaxed structure and formation energy", "method": {"name": "r²SCAN+rVV10", "program": "dft", "known_error": "On molecular and organic crystals with hydrogen in our tests, none with a Hubbard U, it put 14 formation energies 0.1 eV per atom below their measured enthalpies, and made volumes 5% too small, on average. Its competing phases and elements may have used any of our builds. Put on one zero, their energies agreed within 0.13 meV per atom in nine of ten, but about one magnetic run in fifty ended in another state."}, "notes": ["The hull is built from a list of measured and predicted phases of these elements, in the same method. Most of those were relaxed by a learned potential and then loosely by DFT, which in a few left the potential's cell as it was.", "The cohesive energy is relative to free atoms, and not to free molecules.", "An organic compound can lie far above the hull and still keep, since its bonds change only over high barriers.", "The groups are judged by their atoms' distances, and leave out bonds to metals.", "A label such as C1 counts that element's sites, in the structure's order.", "The formation energy is relative to graphite, H₂ molecules, orthorhombic S₈ and Cl₂ molecules.", "Our list of phases has no other structure of this formula, so none was compared.", "In a crystal of molecules, the gap in r²SCAN+rVV10 was typically 35 to 45% narrower than by G₀W₀ in our tests."], "values": {"formation_energy_eV_per_atom": 0.143, "energy_above_hull_meV_per_atom": 301, "cohesive_energy_eV_per_atom": 4.36, "band_gap_eV": 2.36, "gap_is_direct": false, "least_direct_gap_eV": 2.37, "density_g_per_cm3": 1.99, "volume_Å3_per_atom": 17.61, "magnetic_order": "none", "covalent_groups_of_non_metals_per_formula_unit": {"C3HClS3": 1}, "dimensions_of_bonding": 0, "is_polar": false, "nearest_neighbours_Å": {"C–H": 1.08, "C–C": 1.35, "C–S": 1.65, "C–Cl": 1.72}, "neighbours": {"C1": "1 H at 1.08 Å, 1 C at 1.35 Å and 1 S at 1.72 Å (C–C–S 116°)", "C2": "1 C at 1.35 Å, 1 Cl at 1.72 Å and 1 S at 1.74 Å", "C3": "3 S (1 at 1.65, 1 at 1.73 and 1 at 1.74 Å)", "H": "1 C at 1.08 Å", "S1 and S2": "2 C at 1.72 to 1.74 Å (96 to 98° apart)", "S3": "1 C at 1.65 Å", "Cl": "1 C at 1.72 Å"}, "lowest_mixture_of_other_formulas": [{"formula": "C", "share_of_atoms": 0.375}, {"formula": "S", "share_of_atoms": 0.375}, {"formula": "HCl", "space_group": "Cmc2_1", "share_of_atoms": 0.25, "formation_energy_eV_per_atom": -0.632, "structure_is_from": "the Materials Project"}], "energy_above_that_mixture_meV_per_atom": 301}, "measured": ["Measured at 295 K: a = 4.048 Å, b = 10.844 Å, c = 13.748 Å and β = 97.19° (Suizu and Imakubo, Organic & Biomolecular Chemistry, 2003; COD 7151580). The relaxed volume is 5.9% smaller. In the measured cell, the relaxed fractional coordinates put every atom but H within 0.19 Å of its measured place, and every H within 0.27 Å. A measured place of H is often rough, above all where it was found with X-rays, which hardly see H and put it too near the atom that it is bonded to.", "Measured: volume 18.71 Å³/atom (295 K, diffraction)."], "structure": {"cell": {"a": 3.94, "b": 10.646, "c": 13.51, "beta": 96.09}, "sites": [["C", "4e", 0.1101, 0.1516, 0.3932], ["C", "4e", 0.1176, 0.2046, 0.4838], ["C", "4e", 0.2068, 0.6353, 0.6353], ["H", "4e", 0.2196, 0.0617, 0.3771], ["S", "4e", 0.0768, 0.6499, 0.509], ["S", "4e", 0.0904, 0.7372, 0.2038], ["S", "4e", 0.415, 0.5115, 0.6844], ["Cl", "4e", 0.3035, 0.1385, 0.5921]], "relaxed_in": "r²SCAN+rVV10", "before_relaxation": {"source": "a measured one from the Crystallography Open Database", "space_group": "P2_1/c", "cell": {"a": 4.048, "b": 10.844, "c": 13.748, "beta": 97.19}, "sites": [["C", "4e", 0.091, 0.1588, 0.384], ["C", "4e", 0.0985, 0.2056, 0.4736], ["C", "4e", 0.2172, 0.6318, 0.6394], ["H", "4e", 0.1869, 0.0831, 0.3727], ["S", "4e", 0.0888, 0.6517, 0.5153], ["S", "4e", 0.1073, 0.747, 0.21], ["S", "4e", 0.4219, 0.5087, 0.6844], ["Cl", "4e", 0.2817, 0.1367, 0.5798]]}}, "notes_on_the_results": {"notes": ["DFT reaches this structure both by itself and after a learned potential has taken the relaxation's first steps. No distortion of lower symmetry was looked for, except any that an order of spins or orbitals brings, so the crystal may be unstable against one.", "Its volume ends 6% smaller than in the measured structure from which it began. The calculation leaves out thermal and zero-point expansion.", "The strongest bonds, judged by their lengths, form separate C₃HS₃Cl groups, and the shortest contact between those is H–Cl at 2.84 Å. Between atoms other than H it is S–S at 3.25 Å.", "No moments survive from a start with parallel spins.", "The band gap is indirect, from a point near k = (0.35, 0, −0.34) to the zone-boundary point k = (0.5, 0, 0). At their nearest, the two edges' k-points lie 0.30 Å⁻¹ apart. The least direct gap lies at the zone-boundary point k = (0.5, 0, 0). Here k is in the reciprocal axes of the conventional cell."]}, "run_times": {"relaxation_and_ground_state": ["The learned potential PET-MAD, first guess at the structure, which DFT may not use (32 atoms): 23 s on 4 vCPUs (AMD EPYC).", "r²SCAN+rVV10 single point, 2 runs (32 atoms, 20 k-points, spin-polarised): 10 to 14 s each on 16 vCPUs (AMD EPYC).", "r²SCAN+rVV10 relaxation, 4 runs (32 atoms): from 9 s (12 k-points, 7 steps) to 19 s (20 k-points, 14 steps) on 16 vCPUs (AMD EPYC), summing to 59 s.", "r²SCAN+rVV10 single point with band energies, 3 runs (32 atoms, 20 k-points): from 9 s (bands at 28 k-points) to 14 s (bands at 63 k-points) on 16 vCPUs (AMD EPYC), summing to 33 s.", "Together these used 32 vCPU-minutes."]}}